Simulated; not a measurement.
{"formula": "CsNaBiF6", "space_group": "P-31c", "property": "relaxed structure and formation energy", "method": {"name": "r²SCAN", "program": "dft", "known_error": "On oxides and halides in our tests, it missed measured formation enthalpies by 0.07 eV per atom and volumes by 1% on average. Its competing phases and elements may have used any of our builds. Put on one zero, their energies agreed within 0.13 meV per atom in nine of ten, but about one magnetic run in fifty ended in another state."}, "notes": ["A learned potential took the relaxation's first steps, and DFT finished it. No distortion of lower symmetry was looked for, except any that an order of spins or orbitals brings, so the crystal may be unstable against one.", "The values with spin–orbit coupling rest on a further run, with no atom moved and the spins started along c. All the others leave it out. In our tests on four compounds of Pb, formation energies lay 0.12 eV per atom below measured enthalpies on average without the coupling, and 0.03 below with it.", "Without spin–orbit coupling, which lowers free atoms of Tl, Pb, Bi and Po, the cohesive energy is too high.", "The formation energy is relative to bcc Cs, bcc Na, rhombohedral Bi and F₂ molecules.", "Our list of phases has no other structure of this formula, so none was compared.", "Its gap is called direct or indirect in the zone of the magnetic cell, which is twice as large as the crystal's primitive cell and folds its bands.", "r²SCAN can choose the wrong magnetic order, or give one to a crystal that really has none."], "caution": "Some of these results are doubtful; see the notes after them.", "values": {"formation_energy_eV_per_atom": -2.596, "energy_above_hull_meV_per_atom": 67, "cohesive_energy_eV_per_atom": 3.63, "band_gap_eV": 0.63, "gap_is_direct": false, "least_direct_gap_eV": 0.7, "density_g_per_cm3": 4.02, "volume_Å3_per_atom": 21.97, "magnetic_order": "antiferromagnetic", "kind_of_order_is_decided_in_this_method": true, "net_moment_μB_per_formula_unit": 0.0, "formation_energy_with_spin_orbit_eV_per_atom": -2.534, "band_gap_with_spin_orbit_eV": 0.63, "dimensions_of_bonding": 3, "is_polar": false, "nearest_neighbours_Å": {"Bi–F": 2.14, "Na–F": 2.31, "Cs–F": 3.03}, "neighbours": {"Cs": "6 F at 3.03 Å [CsF₆ octahedron, angles 82 to 98°]", "Na": "6 F at 2.31 Å [NaF₆ octahedron, angles 74 to 97°]", "Bi": "6 F at 2.14 Å [BiF₆ octahedron, angles 81 to 97°]", "F": "1 Bi at 2.14 Å, 1 Na at 2.31 Å and 1 Cs at 3.03 Å"}, "shortest_distances_of_other_pairs_Å": {"Na–Bi": 3.46}, "lowest_mixture_of_other_formulas": [{"formula": "Cs3BiF8", "space_group": "P6_3mc", "share_of_atoms": 0.444, "formation_energy_eV_per_atom": -2.629, "structure_is_from": "Alexandria"}, {"formula": "NaBiF4", "space_group": "P3", "share_of_atoms": 0.333, "formation_energy_eV_per_atom": -2.763, "structure_is_from": "our own calculations"}, {"formula": "Na3BiF8", "space_group": "C2/c", "share_of_atoms": 0.222, "formation_energy_eV_per_atom": -2.581, "structure_is_by_analogy": true}], "energy_above_that_mixture_meV_per_atom": 67}, "structure": {"cell": {"a": 5.998, "c": 12.694}, "sites": [["Cs", "2b", 0, 0, 0], ["Na", "2c", "1/3", "2/3", 0.25], ["Bi", "2d", "2/3", "1/3", 0.25], ["F", "12i", 0.0209, 0.3929, 0.6553]], "relaxed_in": "r²SCAN", "before_relaxation": {"source": "a calculated one from the Alexandria database", "space_group": "P-31c", "cell": {"a": 6.137, "c": 12.51}, "sites": [["Cs", "2b", 0, 0, 0], ["Na", "2c", "1/3", "2/3", 0.25], ["Bi", "2d", "2/3", "1/3", 0.25], ["F", "12i", 0.0228, 0.3945, 0.6528]]}}, "notes_on_the_results": {"notes": ["The hull is built from a list of measured and predicted phases of these elements, in the same method. Most of those were relaxed by a learned potential and then loosely by DFT, which in a few left the potential's cell as it was. Unlike the crystal, the competing phases and elements weren't searched for opposed orders of spins that no one atom holds, which could lower some of them.", "Through its 6 F, Na shares edges with 3 Bi. Through its 6 F, Bi shares edges with 3 Na. That count leaves out Cs.", "Each spin is spread over several atoms or lies between them. The spin density's absolute value adds up to 1.11 μB per formula unit, and the moments within atomic spheres, without their signs, to 0.87. The state that counts as parallel spins has a net moment of 1.00 μB per formula unit.", "Spin–orbit coupling changes the gap by at most a third, and on average narrows the direct gaps by under a third of the least one, so the bands are taken not to be inverted by it. Its band edges weren't searched for again with spin–orbit coupling, so its gap with that may be too wide.", "Where a spin is spread over several atoms, as here, the gap in r²SCAN was typically about half of HSE06's in our tests.", "By the formula's charges, its Bi has a partly filled s shell, so in the real crystal those ions may split into two valences, and have no moments. In our tests the lowest forms of BaBiO₃, SrBiO₃ and BiO₂ had two Bi sites and no moments."]}, "run_times": {"relaxation_and_ground_state": ["The learned potential PET-MAD, first guess at the structure, which DFT may not use (18 atoms): 11 s on 4 vCPUs (AMD EPYC).", "r²SCAN single point, 4 runs (18 atoms): from 16 s (75 k-points, light settings) to 24 s (75 k-points, spin-polarised, light settings) on 4 vCPUs (Intel Xeon), summing to 83 s.", "r²SCAN single point, 7 runs: from 9 s (18 atoms, 108 k-points, spin-polarised, light settings) to 63 s (36 atoms, 54 k-points, spin-polarised, light settings) on 16 vCPUs (Intel Xeon), summing to 2.6 min.", "r²SCAN relaxation (18 atoms, 75 k-points, spin-polarised, 5 steps): 8 s on 16 vCPUs (AMD EPYC).", "r²SCAN single point, 14 runs (spin-polarised): from 8 s (18 atoms, 32 k-points, light settings) to 5.3 min (36 atoms, 72 k-points) on 4 vCPUs, summing to 26 min.", "r²SCAN single point (36 atoms, 96 k-points, spin-polarised): 5.2 min on 16 vCPUs (Intel Xeon).", "r²SCAN single point with band energies, 2 runs (36 atoms, 72 k-points, spin-polarised): 97 s (bands at 20 k-points) and 2.0 min (bands at 71 k-points) on 16 vCPUs (Intel Xeon).", "r²SCAN single point with band energies (36 atoms, 16 k-points, bands at 10 k-points, spin-polarised): 70 s on 4 vCPUs (Intel Xeon).", "r²SCAN+SOC single point with band energies (36 atoms, 16 k-points, bands at 10 k-points): 9.2 min on 16 vCPUs (Intel Xeon).", "Together these used 7.5 vCPU-hours."]}}